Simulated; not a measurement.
{"formula": "RaCoAm2S5", "space_group": "I4/mcm", "property": "Bader charges", "method": {"name": "r²SCAN, with Bader's analysis of the density", "program": "our DFT code", "known_error": "In our tests on over 100 crystals, our DFT code's and VASP's mean charges of an element differed by 0.01 e in the median, and by about 0.3 e at most, in perchlorates, where our DFT code's match a calculation with all the electrons."}, "notes": ["A Bader charge is not an oxidation state: in a salt it's usually smaller, and in an alloy it also counts how the atoms share the space.", "Our own script averages the atoms' charges, and gives any maximum of the density on a bond between two like atoms of a non-metal or metalloid to those atoms.", "Electrons between the atoms, as in an electride, count as an atom's unless the density has a maximum there.", "The values leave out spin–orbit coupling.", "The remaining notes are on the crystal's structure and ground state.", "Nearly all the compounds of Am and Ra from which the hull is built are copies of like elements' compounds, so a missing competing phase is likelier than usual.", "A partly filled 5f shell has several states in r²SCAN, and a calculation can end in one that is up to 0.1 eV per atom above the lowest, with another gap and another ranking of the magnetic orders. In our tests against measurement, r²SCAN bound trivalent americium too weakly, by about 0.8 eV for each Am atom, and tetravalent by 0.4. So it can make americium divalent where it really isn't.", "The ground state's moments on americium are the spins alone, without the orbital moments that spin–orbit coupling brings. In trivalent americium, the usual kind, the orbital moment cancels the spin, so americium may really have no moment.", "r²SCAN puts the filled 5f levels of americium too high and the empty ones too low, which can close a gap, and then makes its magnetic order unreliable.", "Without a U, r²SCAN can turn an insulating sulfide or selenide with moments into a metal, as r²SCAN did GaV₄S₈ in our tests, though most such metals had no gap in HSE06 either.", "r²SCAN can give a metal moments that are too large, or that the real one lacks, and can choose the wrong order."], "caution": "The crystal's structure or ground state is in some doubt; see the notes after the results.", "structure": {"cell": {"a": 7.832, "c": 13.524}, "sites": [["Ra", "4a", 0, 0, 0.25], ["Co", "4b", 0, 0.5, 0.25], ["Am", "8h", 0.1622, 0.6622, 0], ["S", "4c", 0, 0, 0], ["S", "16l", 0.1452, 0.6452, 0.3659]], "relaxed_in": "r²SCAN", "starting_structure": "a guess, made by putting other elements into another crystal's structure, with its cell estimated from like compounds, by learned potentials and a fit to DFT's volumes"}, "values": {"mean_charges_e": {"Ra": 1.54, "Co": 0.87, "Am": 1.72, "S": -1.17}, "mean_basin_volumes_Å3": {"Ra": 28.3, "Co": 12.4, "Am": 19.6, "S": 25.5}}, "ground_state": {"method": "r²SCAN", "program": "our DFT code", "energy_above_hull_meV_per_atom": 14, "magnetic_order": "ferrimagnetic"}, "notes_on_the_results": {"notes": ["The remaining notes are on the crystal's structure and ground state.", "Spin–orbit coupling takes the ground state's density of states at the Fermi level from 0.71 to 0.91 per eV per atom. So large a change may come from a sharp peak, and is then unreliable."]}, "run_times": {"this_property": ["Our DFT code, r²SCAN single point with Bader charges (18 atoms, 245 k-points, spin-polarised): 1.7 min on 16 vCPUs (Intel Xeon)."]}}